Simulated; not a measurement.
{"formula": "CoMn3O8", "space_group": "R-3m", "property": "dielectric response", "method": {"name": "r²SCAN+U+rVV10 (U = 2.3 eV on Co and 1.7 eV on Mn) finite displacements for the vibrations and the Born charges, by forces and Berry phases, and HSE06 perturbation theory for the electronic permittivity, at 0 K, in its magnetic order", "program": "dft", "known_error": "In our tests of this method on magnetic insulators in which HSE06 gave a value, most of them with a U, the electronic permittivity was typically 5% from the measured one (12 crystals, whose mean errors reached 10%), and the static one typically 7% (15, many measured at room temperature, whose mean errors reached 21%), but no tested crystal was made of layers or chains."}, "notes": ["Perturbation theory here doesn't take r²SCAN with spin, so the electronic permittivity is HSE06's, on the same structure.", "The indices and the reflectance, at normal incidence, hold well below the gap and above the vibrations, and the polarisability is by Clausius and Mossotti's relation. A single permittivity is a mean over directions, and the single index and the reflectance follow from the mean electronic permittivity. The principal indices are listed lowest first, and the birefringence is their spread.", "Tensors have x along a and y in the plane of a and b, and a Born tensor is that of the atom at its site's listed position, with a row for each direction of the field. An element's sites are numbered in the structure's order.", "The listed frequencies are harmonic, at Γ and transverse, with each degenerate set given once. Stability away from Γ wasn't calculated.", "The remaining notes are on the crystal's structure and ground state.", "In our tests on oxides, the gap in r²SCAN with a U missed measured ones by 0.5 eV on average, and was about as often too wide as too narrow.", "r²SCAN+U+rVV10 can choose the wrong magnetic order, or give one to a crystal that really has none."], "caution": "Some of these results are doubtful; see the notes after them.", "structure": {"cell": {"a": 5.702, "c": 13.215}, "sites": [["Co", "3a", 0, 0, 0], ["Mn", "9e", 0.5, 0, 0], ["O", "6c", 0, 0, 0.2617], ["O", "18h", 0.1654, 0.8346, 0.0713]], "relaxed_in": "r²SCAN+U+rVV10 (U = 2.3 eV on Co and 1.7 eV on Mn)", "starting_structure": "a calculated one from the Alexandria database"}, "values": {"static_permittivity": 13.6, "electronic_permittivity": 6.89, "ionic_permittivity": 6.67, "refractive_index": 2.62, "principal_refractive_indices": [1.753, 2.965, 2.965], "birefringence": 1.212, "reflectance_below_the_gap": 0.201, "electronic_polarisability_Å3_per_formula_unit": 19.6, "static_permittivity_tensor": [[18.6, 0, 0], [0, 18.6, 0], [0, 0, 3.39]], "electronic_permittivity_tensor": [[8.79, 0, 0], [0, 8.79, 0], [0, 0, 3.07]], "born_charges_e": [{"site": "Co", "mean": 3.27, "tensor": [[4.4, 0, 0], [0, 4.4, 0], [0, 0, 1.01]]}, {"site": "Mn", "mean": 4.32, "tensor": [[6.2, 0, 0], [0, 5.48, 0.23], [0, 0.07, 1.27]]}, {"site": "O1", "mean": -2.12, "tensor": [[-2.86, 0, 0], [0, -2.86, 0], [0, 0, -0.64]]}, {"site": "O2", "mean": -2.0, "tensor": [[-2.76, 0.1, 0.13], [0.1, -2.64, -0.07], [-0.04, 0.02, -0.59]]}], "infrared_active_frequencies_cm-1": [201, 201, 290, 406, 427, 487, 504, 545, 547, 605, 625, 637], "permittivity_that_each_adds": [0.0, 0.0, 0.27, 0.07, 0.0, 3.21, 2.6, 0.4, 0.0, 0.09, 0.0, 0.01], "other_optical_frequencies_cm-1": [263, 434, 461, 473, 489, 508, 531, 580, 613, 631], "highest_polar_longitudinal_frequency_cm-1": 719}, "ground_state": {"method": "r²SCAN+U+rVV10", "program": "dft", "energy_above_hull_meV_per_atom": 110, "magnetic_order": "ferromagnetic", "kind_of_order_is_decided_in_this_method": false}, "notes_on_the_results": {"notes": ["Of the 6.67 that the ions add to the mean permittivity, 3.21 comes from the vibration at 487 cm⁻¹ (kinetic energy 78% O and 21% Mn) and 2.60 from that at 504 cm⁻¹ (75% O and 15% Mn). The lowest vibration that adds 0.1 or more is at 290 cm⁻¹ (56% Mn, 32% Co and 13% O), and adds 0.27. The polar vibrations' mean frequency, weighted by what each adds and taken over inverse squares, is 478 cm⁻¹.", "The lowest optical vibration's kinetic energy is 58% Co, 22% O and 20% Mn, and the highest one's 66% O and 34% Mn.", "Where the gap without exact exchange is narrow or closed, as it is here, HSE06's electronic permittivity can be far off.", "The structure's symmetry forbids piezoelectricity.", "For comparison, the crystal was relaxed again and calculated wholly in PBEsol, with a U of 3.32 eV on Co and 3.9 eV on Mn, without dispersion forces. Its volume there is 12.1% larger. Its gap on the k-mesh is then 1.45 eV. That gives a mean electronic permittivity of 7.08 and a static one of 12.4, with the lowest vibration at 198 cm⁻¹. That relaxation, and any run in PBEsol with phonons or Berry phases, count in this record's times, but not in its values.", "The remaining notes are on the crystal's structure and ground state.", "Another structure of this formula, one from the Materials Project in space group P6_3mc, lies 9 meV per atom below the crystal.", "The magnetic order is undecided, since the lowest states are too close to rank with confidence.", "The gap depends on the order: in r²SCAN+U+rVV10 and on the same k-points, another state, with opposed spins and no net moment, has a gap that is 0.27 eV wider."]}, "run_times": {"this_property": ["r²SCAN+U+rVV10 finite-difference Γ-point phonons with their ground state (12 atoms, 5×5×5 k-mesh, spin-polarised): 2.0 min on 16 vCPUs (Intel Xeon).", "r²SCAN+U+rVV10 single point with Berry-phase polarisation (12 atoms, 6×6×6 k-mesh, spin-polarised): 27 s on 4 vCPUs (Intel Xeon).", "r²SCAN+U+rVV10 single point with Berry-phase polarisation, 9 runs (12 atoms, 6×6×6 k-mesh, spin-polarised): 13 to 34 s each on 16 vCPUs (Intel Xeon), summing to 3.6 min.", "HSE06 single point (12 atoms, 50 k-points, spin-polarised): 44 s on 16 vCPUs (AMD EPYC).", "HSE06 DFPT permittivity and Born charges with their ground state (12 atoms, 50 k-points, further k-points of its own for the field's response, spin-polarised): 8.3 min on 16 vCPUs (Intel Xeon).", "PBEsol+U single point, 4 runs (12 atoms, spin-polarised): from 6 s (50 k-points, light settings) to 8 s (80 k-points) on 4 vCPUs, summing to 27 s.", "PBEsol+U search for the lowest filling of the orbitals, 2 runs (12 atoms, spin-polarised, light settings): 3 s (16 k-points) and 22 s (3×3×3 k-mesh) on 4 vCPUs (Intel Xeon).", "PBEsol+U relaxation, 2 runs (12 atoms, spin-polarised): 10 s (4×4×4 k-mesh, 2 steps) and 26 s (80 k-points, 11 steps) on 4 vCPUs (Intel Xeon).", "PBEsol+U relaxation (12 atoms, 320 k-points, spin-polarised, 2 steps): 8 s on 16 vCPUs (AMD EPYC).", "PBEsol+U single point with band energies, 3 runs (12 atoms, 320 k-points, spin-polarised): from 16 s (bands at 15 k-points) to 29 s (bands at 61 k-points) on 4 vCPUs (Intel Xeon), summing to 67 s.", "PBEsol+U DFPT Γ-point phonons, permittivity and Born charges with their ground state (12 atoms, 5×5×5 k-mesh, further k-points of its own for the field's response, spin-polarised): 1.8 min on 16 vCPUs (Intel Xeon).", "Together these used 4.6 vCPU-hours."]}}